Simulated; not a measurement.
{"formula": "SrCr2SnO6", "space_group": "R3", "property": "Mössbauer parameters", "of": {"nucleus": "119Sn"}, "method": {"name": "r²SCAN", "program": "dft", "known_error": "In our tests its isomer shifts missed 27 measured ones by 0.12 mm/s on average, and its splittings were typically a quarter off, and too large for tin(II)."}, "notes": ["Those differ slightly, which adds to the error of any difference between the runs, and can by itself fail a check.", "The parameters are for atoms at rest. Velocities are for the γ ray of 23.87 keV. They are calculated without the U, on the structure and in the magnetic order that r²SCAN+U gave. The splitting has the sign of eQVzz, for the excited level's tabulated quadrupole moment Q of −132 mb (Stone, IAEA, INDC(NDS)-0833, 2021).", "The hyperfine field rests on the calculated magnetic order, leaves out its orbital and dipolar parts, and isn't given as a value. At Sb in Pd₂MnSb it was 15% too large (Phys. Rev. C 13, OSTI 7362589).", "The isomer shift is against CaSnO₃ or SnO₂, from the density at the nucleus by a straight line that is fitted to the measured shifts of 27 sites. How well it ranks similar crystals hasn't been tested.", "Spin–orbit coupling is left out, which can move the gradients at and beside Sn. In our tests it moved some heavy elements' by next to nothing, and Bi's in Bi₂Se₃ by over half.", "The gradients are those of the magnetic state, whose order, uneven filling of the orbitals or slight distortion can give a site a gradient or an asymmetry that the structure's symmetry forbids.", "The remaining notes are on the crystal's structure and ground state.", "In our tests on oxides, the gap in r²SCAN with a U missed measured ones by 0.5 eV on average, and was about as often too wide as too narrow.", "r²SCAN+U can choose the wrong magnetic order, or give one to a crystal that really has none."], "structure": {"cell": {"a": 5.349, "c": 13.913}, "sites": [["Sr", "3a", 0, 0, 0], ["Cr", "3a", 0, 0, 0.2347], ["Cr", "3a", 0, 0, 0.7384], ["Sn", "3a", 0, 0, 0.5318], ["O", "9b", 0.0336, 0.3331, 0.8151], ["O", "9b", 0.1134, 0.7613, 0.3072]], "relaxed_in": "r²SCAN+U (U = 1 eV on Cr)", "starting_structure": "a calculated one from the Alexandria database"}, "values": {"sites": {"Sn": {"isomer_shift_mm_per_s": 0.41, "quadrupole_splitting_mm_per_s": -0.46, "Vzz_1e21_V_per_m2": 5.5, "asymmetry": 0, "Vzz_axis": "along c", "contact_hyperfine_field_T": null}}}, "ground_state": {"method": "r²SCAN+U", "program": "dft", "energy_above_hull_meV_per_atom": 97, "magnetic_order": "antiferromagnetic"}, "notes_on_the_results": {"notes": ["At Sn the calculation gives a contact hyperfine field of size 30.0 T.", "By Löwdin's projections, Sn's valence shell holds 0.87 s and 1.47 p electrons, of which the p orbital along the axis of Vzz holds 0.47 electrons, and the two across it 0.50 each on average. These counts move charge from anions to cations, so they compare only between sites with like neighbours, and to about 0.03 electron. In our tests an imbalance of under 0.2 electron followed the gradient poorly. In a few test crystals an s electron was worth about +3.6 mm/s of shift, and a p electron −0.4."]}, "run_times": {"this_property": ["r²SCAN single point (20 atoms, 49 k-points, spin-polarised): 13 s on 4 vCPUs (AMD EPYC).", "r²SCAN single point (20 atoms, 196 k-points, spin-polarised): 18 s on 16 vCPUs (AMD EPYC).", "r²SCAN single point with electric field gradients (20 atoms, 196 k-points, spin-polarised): 20 s on 16 vCPUs (AMD EPYC).", "r²SCAN single point (20 atoms, 196 k-points, spin-polarised): 23 s on 16 vCPUs (AMD EPYC).", "Together these used 17 vCPU-minutes."]}}